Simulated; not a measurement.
{"formula": "MoCr2MnAl2", "space_group": "P4mm", "property": "surface energy and work function", "of": {"face": "(1 0 1)", "terminations": ["CrMn, with 2 Al at 0.95 Å beneath it as cut", "MoCr, with 2 Al at 0.94 Å beneath it as cut"]}, "method": {"name": "r²SCAN on a slab", "program": "dft", "known_error": "In our r²SCAN tests on four faces of Fe and Ni, work functions were 0.25 to 1.0 eV too low, and Fe's mean surface energy matched measurement; other magnets' are untested."}, "notes": ["The slab was started in the crystal's magnetic order, and no other was tried at the face.", "The surface stress is rough: in our test on one face of a metal, it went from 0.8 to 1.9 N/m with the mesh and the thickness.", "The moments are sizes, for each element's outermost atoms, however deep those lie. Each is within a sphere whose radius is about 0.4 of its atom's shortest bond, so a change in that bond at the face changes the value by that alone.", "The slab's two sides differ, so its energy and stress are their means, and any pair of numbers is in the order of the terminations.", "The slab is bare and stoichiometric. A learned potential (PET-OMat) chose its cut and starting positions, from which r²SCAN relaxed it, with its middle held. A reconstruction may have been missed, and no other thickness was tried.", "The remaining notes are on the crystal's structure and ground state.", "r²SCAN puts the magnetic metals Cr, Fe and Co too low in energy beside many of their compounds, so one that has been made can seem unstable, most of all where that element is among its competing phases.", "r²SCAN can give a metal moments that are too large, or that the real one lacks, and can choose the wrong order.", "r²SCAN's large moments on Cr made several metals' volumes over 5% too large in our tests."], "structure": {"cell": {"a": 3.082, "c": 8.827}, "sites": [["Mo", "1a", 0, 0, 0], ["Cr", "1a", 0, 0, 0.3576], ["Cr", "1b", 0.5, 0.5, 0.5041], ["Mn", "1b", 0.5, 0.5, 0.8421], ["Al", "1a", 0, 0, 0.6786], ["Al", "1b", 0.5, 0.5, 0.1768]], "relaxed_in": "r²SCAN", "starting_structure": "a calculated one, made by putting other elements into a structure from the Materials Project or the Crystallography Open Database and relaxing it with the learned potential PET-OMat", "slab": {"atoms": 24, "thickness_A": 11.6, "surface_cell": {"a": 3.08, "b": 9.35, "gamma": 90.0}}}, "values": {"mean_surface_energy_J_per_m2": 2.19, "work_function_eV": [3.64, 3.67], "mean_tensile_surface_stress_averaged_over_directions_N_per_m": 1.2, "outer_atoms_move_out_from_slab_middle_A": [{"Mn": 0.04, "Cr": 0.08}, {"Mo": -0.17, "Cr": 0.07}], "moment_within_spheres_of_topmost_atoms_μB": [{"Mn": 3.9, "Cr": 3.61, "Mo": 0.82}, {"Mn": 2.17, "Cr": 3.58, "Mo": 1.14}], "their_moment_within_spheres_in_the_crystal_μB": [{"Mn": 2.67, "Cr": 2.73, "Mo": 0.83}, {"Mn": 2.67, "Cr": 2.46, "Mo": 0.83}]}, "ground_state": {"method": "r²SCAN", "program": "dft", "energy_above_hull_meV_per_atom": 96, "magnetic_order": "ferrimagnetic"}, "notes_on_the_results": {"notes": ["The cut breaks 13.9 Cr–Al (2.67 to 2.70 Å), 6.9 Al–Al (3.08 Å), 6.9 Cr–Cr (2.53 Å), 6.9 Mn–Al (2.61 Å), 6.9 Mo–Al (2.68 Å), 6.9 Mo–Mn (2.59 Å), 3.5 Cr–Mn (2.98 Å), 3.5 Mo–Cr (3.16 Å) and 3.5 Mo–Mo (3.08 Å) bonds per nm², for the two new faces together.", "Another cut of this face gives 2.22 J/m², as the mean of its two sides."]}, "run_times": {"this_property": ["The learned potential PET-OMat, first guess at the structure, which DFT may not use (6 atoms): 9 s on 4 vCPUs (AMD EPYC).", "The learned potential PET-OMat, screening and relaxations of candidate slabs, 3 runs (at most 96 atoms): from 47 s (1 face) to 2.8 min (14 faces) on 16 vCPUs (AMD EPYC), summing to 4.5 min.", "r²SCAN relaxation in a fixed cell, 6 runs (spin-polarised, cell with vacuum): from 51 s (12 atoms, 144 k-points, 4 steps) to 58 min (48 atoms, 36 k-points, 5 steps) on 16 vCPUs (AMD EPYC), summing to 1.9 h.", "r²SCAN single point, 11 runs (spin-polarised): from 38 s (12 atoms, 324 k-points, cell with vacuum) to 41 min (48 atoms, 72 k-points, cell with vacuum) on 16 vCPUs, summing to 87 min.", "Together these used 56 vCPU-hours.", "These runs were for 6 cuts of its faces together."]}}